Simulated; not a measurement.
{"formula": "AlBr3·6H2O", "space_group": "R-3c", "property": "refractive index and optical absorption", "method": {"name": "r²SCAN+rVV10 by independent particles, moved to HSE06's gap, without excitons, local fields, phonons or spin–orbit coupling", "program": "dft", "known_error": "In our tests on three crystals of molecules or rare-gas atoms the refractive index was 6 to 9% too high, partly because their relaxed cells are denser than the measured ones."}, "notes": ["The onsets rest on HSE06's gap, which is too narrow in such crystals, and leave out excitons, which lower a real edge and so take back much of that error, or reverse it. In our two tests, that gap lay 0.3 and 0.4 eV above the measured edge of absorption.", "The remaining notes are on the crystal's structure and ground state.", "In a crystal of molecules, the gap in r²SCAN+rVV10 was typically 35 to 45% narrower than by G₀W₀ in our tests."], "values": {"refractive_index_at_long_wavelengths": 1.61, "electronic_permittivity": 2.61, "refractive_index_at_589_nm": 1.63, "refractive_index_at_589_nm_by_polarisation": {"across c": 1.66, "along c": 1.59}, "birefringence_at_long_wavelengths": 0.066, "birefringence_at_589_nm": 0.069, "abbe_number": 47, "onset_of_direct_absorption_at_1_per_μm_eV": 5.78, "onset_above_band_gap_eV": 0.22, "onset_of_direct_absorption_at_10_per_μm_eV": 6.85, "direct_absorption_at_589_nm_per_μm": 0, "efficiency_of_an_ideal_solar_cell_0.5_μm_thick_by_direct_absorption_percent": 0.0}, "measured": ["Measured: refractive index 1.605 (at 589 nm, middle principal value).", "Measured: refractive index 1.605 (at 589 nm, in the basal plane).", "Measured: refractive index 1.555 (at 589 nm, along c)."], "structure": {"cell": {"a": 12.336, "c": 11.718}, "sites": [["Al", "6b", 0, 0, 0], ["O", "36f", 0.0325, 0.1369, 0.0934], ["H", "36f", 0.0055, 0.1962, 0.4123], ["H", "36f", 0.0717, 0.1791, 0.6429], ["Br", "18e", 0.728, 0, 0.25]], "relaxed_in": "r²SCAN+rVV10", "starting_structure": "a guess, made by putting other elements into another crystal's structure, and relaxing or resizing it with learned potentials"}, "ground_state": {"method": "r²SCAN+rVV10", "program": "dft", "energy_above_hull_meV_per_atom": 0, "magnetic_order": "none"}, "notes_on_the_results": {"notes": ["Every transition is moved up by 0.80 eV, which makes the least direct gap 5.55 eV, as in HSE06. That is also its band gap.", "The transition across r²SCAN+rVV10's least direct gap, at Γ, is allowed: its Kane energy 2|p|²/m is 1.07 eV, as a mean over polarisations (0.00 across c and 3.2 along c).", "Some polarisation reaches 1 per μm at 5.58 eV, and at 5.94 eV all of them do, a spread of 0.36 eV. By axis, it is first reached at 5.94 eV across c and 5.58 eV along c.", "Up to 13 eV, the mean ε₂, smoothed by 0.1 eV, has peaks of 4.9 at 9.2 eV and 4.0 at 10.3 eV."]}, "run_times": {"this_property": ["HSE06 single point with band energies (44 atoms, 3×3×3 k-mesh, bands at 3 k-points): 47 s on 16 vCPUs (Intel Xeon).", "r²SCAN+rVV10 single point with independent-particle optics (44 atoms, 54 k-points, 189 bands, k·p interpolation between the k-points): 25 s on 16 vCPUs (Intel Xeon).", "r²SCAN+rVV10 single point with independent-particle optics (44 atoms, 54 k-points, 1 k-point for the optics, 77 empty bands): 20 s on 16 vCPUs (Intel Xeon).", "Together these used 25 vCPU-minutes."]}}